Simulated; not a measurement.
{"material": "Pt(111) on Bi₂O₃(010) (bismite structure)", "family": "metal films on oxides and halides", "design": {"metal": "Pt(111)", "substrate": "Bi2O3(010)"}, "interface": "Pt(111) on Bi₂O₃(010) (bismite structure)", "metal_structure": "fcc", "model": "A clean film on a clean face, at 0 K. It is strained to a common cell with at least six of its atoms to a layer, and never to a smaller one or a multiple of that, even where the two lattices match, so it usually meets the face at many different sites. The work of adhesion is the work to part them, or twice the metal's surface energy if that is less. The contact angle follows from it by the Young–Dupré equation.", "method": "r²SCAN+rVV10 with PAW at 450 eV, in the DFT code. The learned potential PET-MAD searched for the face's reconstruction and the film's placing, and DFT relaxed the lowest that it found, with the ceramic's lower half held and the film's outer layers rigid. There is no dipole correction. Each material's crystal and surface energy, and an insulator's band edges, were calculated once beforehand, and aren't among this design's timed runs.", "check_against_measurements": {"summary": "The work of adhesion was compared with published wetting, mostly read at second hand (Harding 1970, Ogino 1973, Li 1992, Gladkikh 2015, and others). Nearly all is of liquid drops, whose works were divided by 0.78, the median ratio of the liquids' measured tensions to the calculated surface energies. On 46 pairs, changes were 0.73 J/m² off, against 0.84 for predicting none, but changes of substrate alone were no better than predicting none, and Fe, Co and Ni on silica came out about 1 J/m² too low. So the least change is supported only for a change of metal. A single contact angle, fitted to all pairs, does better, at 0.60. Pairs that reacted in the laboratory were left out, though some are allowed here, such as Ti on MgO. The angle was not scored, and the height and the barrier are unchecked. Three pairs that were found later, on Y₂O₃ and BaTiO₃, were missed by 0.4 to 0.6 J/m², and leave those figures nearly as they are. Only 16 of the listed crystals were compared, so the rest are unchecked, as are films of Sb, Bi and compounds.", "properties": {"work of adhesion": {"bar": "missed, with an error in a change of 0.73 J/m² where at most 0.45 was allowed, and 73% of signs right where 80% were needed", "least_change_taken_as_resolved": "0.8 J/m²"}}, "failed": {"a work of adhesion's change between two substrates": "an error in a change of 0.68 J/m², against a bar of 0.45 and 0.60 for predicting no change"}}, "warnings": ["There is no spin–orbit coupling, which weakens the bonds of metallic bismuth, and lowers the conduction edge of a compound of lead or bismuth."], "work_of_adhesion_J_per_m2": 1.01, "work_to_part_J_per_m2": 1.01, "work_to_part_before_sides_relax_J_per_m2": 1.26, "work_to_part_by_PET_MAD_J_per_m2": 0.54, "given_back_as_sides_relax_J_per_m2": {"film": 0.06, "ceramic": 0.2}, "contact_angle_degrees": 121, "metal_surface_energy_J_per_m2": 2.1, "ceramic_surface_energy_mean_of_both_faces_J_per_m2": 0.48, "first_layer_above_highest_ceramic_atom_angstrom": 2.16, "first_layer_to_nearest_ceramic_atom": {"Pt–O": {"least_angstrom": 2.07, "mean_angstrom": 3.28, "film_atoms": 12, "film_atoms_near_the_least": 2, "near_means_within_angstrom": 0.35}, "Pt–Bi": {"least_angstrom": 2.65, "mean_angstrom": 3.4, "film_atoms": 12, "film_atoms_near_the_least": 3, "near_means_within_angstrom": 0.35}}, "in_the_top_angstrom_of_a_cell_of_the_bare_face": "1 O and 1 Bi", "area_angstrom2": 80.5, "film_principal_strains": [0.0394, -0.033], "angle_as_laid_between_film_shortest_in_plane_bond_and_face_shortest_repeat_degrees": 25.1, "k_mesh": [4, 3, 1], "electron_barrier_with_HSE06_edges_eV": 1.76, "ceramic_HSE06_gap_on_its_mesh_eV": 3.32, "barrier_range_over_the_middle_atoms_eV": 0.11, "barrier_definition": "The bulk's HSE06 conduction edge, lined up on the electrostatic potential at the slab's middle atoms, less the slab's r²SCAN+rVV10 Fermi level. The range is the span of those atoms' line-ups. That span is between single sites of a thin, relaxed slab, and isn't the mean's error. In 173 test designs the innermost atoms alone moved the mean by at most about 0.25 eV.", "bulk_HSE06_and_r2SCAN_edges_seconds_on_16_CPUs": 382, "crystals": ["Bi₂O₃ is indexed in P21/c, with a = 5.855 Å, b = 8.078 Å, c = 7.450 Å, β = 112.7°, as DFT relaxed it. It started from the Crystallography Open Database's entry 1526458, which PET-MAD relaxed first."], "structure_relaxed_by_PET_MAD": {"cell_angstrom": [[-5.191, -5.402, 0.0], [9.71, -5.402, 0.0], [0.0, 0.0, 35.4]], "elements": ["O", "O", "Bi", "Bi", "O", "O", "Bi", "Bi", "O", "O", "O", "O", "Bi", "Bi", "O", "O", "Bi", "Bi", "O", "O", "O", "O", "Bi", "Bi", "O", "O", "Bi", "Bi", "O", "O", "O", "O", "Bi", "Bi", "O", "O", "Bi", "Bi", "O", "O", "O", "O", "Bi", "Bi", "O", "O", "Bi", "Bi", "O", "O", "O", "O", "Bi", "Bi", "O", "O", "Bi", "Bi", "O", "O", "O", "O", "Bi", "Bi", "O", "O", "Bi", "Bi", "O", "O", "O", "O", "Bi", "Bi", "O", "O", "Bi", "Bi", "O", "O", "Pt", "Pt", "Pt", "Pt", "Pt", "Pt", "Pt", "Pt", "Pt", "Pt", "Pt", "Pt", "Pt", "Pt", "Pt", "Pt", "Pt", "Pt", "Pt", "Pt", "Pt", "Pt", "Pt", "Pt", "Pt", "Pt", "Pt", "Pt", "Pt", "Pt", "Pt", "Pt", "Pt", "Pt", "Pt", "Pt", "Pt", "Pt", "Pt", "Pt", "Pt", "Pt", "Pt", "Pt", "Pt", "Pt", "Pt", "Pt"], "positions_angstrom": [[-0.952, -1.35, 5.5], [1.308, -6.751, 5.5], [7.141, -5.429, 5.571], [-0.309, -5.429, 5.571], [0.752, -3.904, 6.56], [3.011, -9.305, 6.56], [5.228, -8.331, 6.684], [2.968, -2.929, 6.684], [-2.055, -4.035, 6.834], [5.395, -4.035, 6.834], [6.574, -6.538, 7.316], [-0.876, -6.538, 7.316], [-0.563, -2.336, 7.325], [1.696, -7.738, 7.325], [3.871, -6.848, 7.411], [1.611, -1.447, 7.411], [-2.478, -5.247, 8.508], [4.972, -5.247, 8.508], [5.405, -9.269, 8.543], [3.145, -3.868, 8.543], [-0.54, -3.952, 9.518], [6.91, -3.952, 9.518], [1.177, -5.293, 9.622], [8.627, -5.293, 9.622], [7.51, -6.836, 10.712], [0.059, -6.836, 10.712], [5.326, -7.865, 10.757], [3.067, -2.463, 10.757], [2.857, -6.67, 10.879], [0.598, -1.268, 10.879], [1.664, -4.162, 11.366], [3.924, -9.563, 11.366], [-0.855, -2.944, 11.454], [1.404, -8.346, 11.454], [-3.024, -3.975, 11.466], [4.427, -3.975, 11.466], [3.322, -5.523, 12.61], [-4.128, -5.523, 12.61], [5.06, -6.896, 12.72], [-2.39, -6.896, 12.72], [-0.92, -1.497, 13.628], [1.344, -6.893, 13.613], [7.044, -5.518, 13.741], [-0.404, -5.52, 13.717], [0.736, -3.988, 14.833], [2.983, -9.369, 14.843], [5.141, -8.313, 14.878], [2.895, -2.916, 14.885], [-2.06, -4.156, 14.986], [5.384, -4.139, 14.987], [6.583, -6.643, 15.484], [-0.862, -6.651, 15.455], [-0.607, -2.482, 15.559], [1.642, -7.844, 15.565], [3.771, -6.812, 15.593], [1.516, -1.412, 15.575], [-2.548, -5.277, 16.729], [4.895, -5.231, 16.745], [5.443, -9.27, 16.854], [3.213, -3.768, 16.907], [-0.593, -4.017, 17.829], [6.837, -4.012, 17.77], [1.209, -5.349, 17.874], [8.609, -5.375, 17.745], [7.542, -6.907, 18.911], [0.134, -6.951, 18.919], [5.378, -7.833, 18.917], [3.186, -2.437, 19.028], [2.844, -6.691, 19.02], [0.563, -1.299, 18.961], [1.707, -4.163, 19.568], [3.904, -9.543, 19.396], [-0.827, -3.012, 19.718], [1.526, -8.447, 19.712], [-3.012, -3.985, 19.615], [4.512, -4.026, 19.682], [3.331, -5.46, 20.758], [-4.226, -5.413, 20.624], [4.889, -7.153, 20.959], [-2.451, -6.661, 20.946], [2.304, -14.527, 23.036], [4.735, -13.203, 23.065], [7.442, -11.87, 22.996], [4.657, -15.874, 23.074], [7.175, -14.536, 23.123], [9.786, -13.194, 23.034], [6.997, -17.275, 23.178], [9.71, -15.847, 23.138], [12.114, -14.546, 23.04], [9.578, -18.537, 22.925], [2.353, -11.843, 23.061], [4.809, -10.466, 23.17], [0.563, -14.509, 25.303], [3.11, -13.199, 25.394], [5.662, -11.842, 25.376], [2.952, -15.911, 25.342], [5.53, -14.543, 25.394], [8.077, -13.189, 25.367], [5.407, -17.242, 25.416], [7.973, -15.895, 25.403], [10.511, -14.537, 25.41], [7.874, -18.606, 25.365], [10.398, -17.248, 25.393], [3.226, -10.491, 25.386], [4.117, -9.159, 27.633], [1.465, -13.21, 27.633], [4.005, -11.86, 27.633], [6.544, -10.51, 27.633], [3.893, -14.561, 27.633], [6.432, -13.21, 27.633], [8.971, -11.86, 27.633], [6.32, -15.911, 27.633], [8.859, -14.561, 27.633], [11.399, -13.21, 27.633], [8.747, -17.262, 27.633], [11.287, -15.911, 27.633], [2.237, -14.561, 29.9], [4.776, -13.21, 29.9], [7.316, -11.86, 29.9], [4.664, -15.911, 29.9], [7.204, -14.561, 29.9], [9.743, -13.21, 29.9], [7.092, -17.262, 29.9], [9.631, -15.911, 29.9], [12.171, -14.561, 29.9], [9.519, -18.612, 29.9], [2.349, -11.86, 29.9], [4.888, -10.51, 29.9]]}, "structure_relaxed_by_DFT": {"cell_angstrom": [[-5.191, -5.402, 0.0], [9.71, -5.402, 0.0], [0.0, 0.0, 35.4]], "elements": ["O", "O", "Bi", "Bi", "O", "O", "Bi", "Bi", "O", "O", "O", "O", "Bi", "Bi", "O", "O", "Bi", "Bi", "O", "O", "O", "O", "Bi", "Bi", "O", "O", "Bi", "Bi", "O", "O", "O", "O", "Bi", "Bi", "O", "O", "Bi", "Bi", "O", "O", "O", "O", "Bi", "Bi", "O", "O", "Bi", "Bi", "O", "O", "O", "O", "Bi", "Bi", "O", "O", "Bi", "Bi", "O", "O", "O", "O", "Bi", "Bi", "O", "O", "Bi", "Bi", "O", "O", "O", "O", "Bi", "Bi", "O", "O", "Bi", "Bi", "O", "O", "Pt", "Pt", "Pt", "Pt", "Pt", "Pt", "Pt", "Pt", "Pt", "Pt", "Pt", "Pt", "Pt", "Pt", "Pt", "Pt", "Pt", "Pt", "Pt", "Pt", "Pt", "Pt", "Pt", "Pt", "Pt", "Pt", "Pt", "Pt", "Pt", "Pt", "Pt", "Pt", "Pt", "Pt", "Pt", "Pt", "Pt", "Pt", "Pt", "Pt", "Pt", "Pt", "Pt", "Pt", "Pt", "Pt", "Pt", "Pt"], "positions_angstrom": [[-0.952, -1.35, 5.5], [1.308, -6.751, 5.5], [7.141, -5.429, 5.571], [-0.309, -5.429, 5.571], [0.752, -3.904, 6.56], [3.011, -9.305, 6.56], [5.228, -8.331, 6.684], [2.968, -2.929, 6.684], [-2.055, -4.035, 6.834], [5.395, -4.035, 6.834], [6.574, -6.538, 7.316], [-0.876, -6.538, 7.316], [-0.563, -2.336, 7.325], [1.696, -7.738, 7.325], [3.871, -6.848, 7.411], [1.611, -1.447, 7.411], [-2.478, -5.247, 8.508], [4.972, -5.247, 8.508], [5.405, -9.269, 8.543], [3.145, -3.868, 8.543], [-0.54, -3.952, 9.518], [6.91, -3.952, 9.518], [1.177, -5.293, 9.622], [8.627, -5.293, 9.622], [7.51, -6.836, 10.712], [0.059, -6.836, 10.712], [5.326, -7.865, 10.757], [3.067, -2.463, 10.757], [2.857, -6.67, 10.879], [0.598, -1.268, 10.879], [1.664, -4.162, 11.366], [3.924, -9.563, 11.366], [-0.855, -2.944, 11.454], [1.404, -8.346, 11.454], [-3.024, -3.975, 11.466], [4.427, -3.975, 11.466], [3.322, -5.523, 12.61], [-4.128, -5.523, 12.61], [5.06, -6.896, 12.72], [-2.39, -6.896, 12.72], [-0.941, -1.506, 13.633], [1.326, -6.904, 13.616], [7.043, -5.515, 13.741], [-0.404, -5.521, 13.704], [0.72, -3.991, 14.836], [2.965, -9.369, 14.865], [5.124, -8.302, 14.859], [2.882, -2.908, 14.861], [-2.073, -4.158, 14.967], [5.373, -4.136, 14.976], [6.569, -6.637, 15.484], [-0.876, -6.646, 15.442], [-0.628, -2.491, 15.554], [1.616, -7.841, 15.565], [3.762, -6.796, 15.569], [1.508, -1.402, 15.545], [-2.574, -5.277, 16.709], [4.865, -5.223, 16.733], [5.431, -9.271, 16.821], [3.199, -3.761, 16.876], [-0.6, -3.996, 17.825], [6.826, -3.992, 17.769], [1.202, -5.32, 17.858], [8.568, -5.365, 17.711], [7.525, -6.884, 18.909], [0.126, -6.914, 18.916], [5.36, -7.826, 18.875], [3.174, -2.409, 19.006], [2.827, -6.672, 18.976], [0.528, -1.308, 18.921], [1.711, -4.14, 19.552], [3.899, -9.538, 19.354], [-0.849, -3.008, 19.706], [1.504, -8.418, 19.697], [-3.034, -3.984, 19.542], [4.505, -3.99, 19.622], [3.354, -5.45, 20.741], [-4.243, -5.399, 20.571], [4.869, -7.185, 20.902], [-2.435, -6.603, 20.881], [2.262, -14.506, 23.044], [4.711, -13.184, 23.047], [7.38, -11.862, 22.956], [4.626, -15.858, 23.076], [7.136, -14.532, 23.096], [9.743, -13.171, 23.06], [6.969, -17.259, 23.122], [9.626, -15.828, 23.132], [12.096, -14.536, 23.077], [9.542, -18.535, 22.889], [2.318, -11.819, 23.087], [4.808, -10.456, 23.113], [0.562, -14.513, 25.261], [3.114, -13.205, 25.357], [5.682, -11.85, 25.317], [2.967, -15.912, 25.312], [5.529, -14.55, 25.353], [8.084, -13.2, 25.319], [5.415, -17.247, 25.371], [7.969, -15.906, 25.356], [10.522, -14.537, 25.379], [7.887, -18.601, 25.316], [10.403, -17.247, 25.336], [3.24, -10.5, 25.364], [4.138, -9.179, 27.573], [1.486, -13.23, 27.573], [4.026, -11.88, 27.573], [6.565, -10.53, 27.573], [3.914, -14.581, 27.573], [6.453, -13.23, 27.573], [8.993, -11.88, 27.573], [6.341, -15.931, 27.573], [8.881, -14.581, 27.573], [11.42, -13.23, 27.573], [8.769, -17.282, 27.573], [11.308, -15.931, 27.573], [2.258, -14.581, 29.839], [4.798, -13.23, 29.839], [7.337, -11.88, 29.839], [4.686, -15.931, 29.839], [7.225, -14.581, 29.839], [9.764, -13.23, 29.839], [7.113, -17.282, 29.839], [9.652, -15.931, 29.839], [12.192, -14.581, 29.839], [9.54, -18.632, 29.839], [2.37, -11.88, 29.839], [4.91, -10.53, 29.839]]}, "run_times": ["search of a film's placings with PET-MAD (128 atoms): 144 s on 16 vCPUs (AMD EPYC).", "r²SCAN+rVV10 relaxation of a slab, 5 runs (48 to 128 atoms): 87 to 405 s each on 16 vCPUs (AMD EPYC, Intel Xeon).", "r²SCAN+rVV10 levels of a slab (128 atoms): 209 s on 16 vCPUs (AMD EPYC)."]}